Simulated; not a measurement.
{"formula": "YbFe4Ge2", "space_group": "P4_2/mnm", "property": "Bader charges", "method": {"name": "r²SCAN, with Bader's analysis of the density", "program": "our DFT code", "known_error": "In our tests on over 100 crystals, our DFT code's and VASP's mean charges of an element differed by 0.01 e in the median, and by about 0.3 e at most, in perchlorates, where our DFT code's match a calculation with all the electrons."}, "notes": ["A Bader charge is not an oxidation state: in a salt it's usually smaller, and in an alloy it also counts how the atoms share the space.", "Our own script averages the atoms' charges, and gives any maximum of the density on a bond between two like atoms of a non-metal or metalloid to those atoms.", "Electrons between the atoms, as in an electride, count as an atom's unless the density has a maximum there.", "The values leave out spin–orbit coupling.", "The remaining notes are on the crystal's structure and ground state.", "A real form can lie above another if it is made at high pressure or temperature. DFT can also misrank two forms, as r²SCAN puts rutile above anatase, and hcp Co above bcc.", "r²SCAN binds trivalent Yb too weakly, by about 0.6 eV for each Yb atom beyond its usual error, and divalent YbCl₂ by 0.4, in our tests against measurement. It also puts Yb's filled 4f levels too high, which narrows the gap of a compound of divalent Yb or closes it. r²SCAN puts the magnetic metals Cr, Fe and Co too low in energy beside many of their compounds, so one that has been made can seem unstable, most of all where that element is among its competing phases.", "r²SCAN can give a metal moments that are too large, or that the real one lacks, and can choose the wrong order."], "caution": "The crystal's structure or ground state is in some doubt; see the notes after the results.", "structure": {"cell": {"a": 7.865, "c": 3.43}, "sites": [["Yb", "2a", 0, 0, 0], ["Fe", "8i", 0.1533, 0.5719, 0], ["Ge", "4f", 0.2841, 0.2841, 0]], "relaxed_in": "r²SCAN", "starting_structure": "a measured one from the Crystallography Open Database"}, "values": {"mean_charges_e": {"Yb": 1.38, "Fe": 0.07, "Ge": -0.84}, "mean_basin_volumes_Å3": {"Yb": 15.6, "Fe": 13.2, "Ge": 18.9}}, "ground_state": {"method": "r²SCAN", "program": "our DFT code", "energy_above_hull_meV_per_atom": 75, "magnetic_order": "ferromagnetic"}, "notes_on_the_results": {"notes": ["The remaining notes are on the crystal's structure and ground state.", "The crystal's relaxation moved far from the starting structure.", "Its cell's c ends 12% shorter than in the measured structure from which it began, which is beyond the usual error.", "Another structure of this formula, one built by analogy with a form of ErFe₄Ge₂, in space group Pnnm, lies 24 meV per atom below the crystal.", "Spin–orbit coupling takes the ground state's density of states at the Fermi level from 0.70 to 1.07 per eV per atom. So large a change may come from a sharp peak, and is then unreliable."]}, "run_times": {"this_property": ["Our DFT code, r²SCAN single point with Bader charges (14 atoms, 448 k-points, spin-polarised): 1.7 min on 16 vCPUs (AMD EPYC)."]}}